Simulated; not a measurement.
{"material": "amorphous SiO₂/largely crystalline HfO₂ with an oxide layer of 75% Lu and 25% Nb", "family": "dipole layers between amorphous silica and largely crystalline hafnia", "design": {"dopant": "Lu", "codopant": "Nb", "share": 25}, "added_cations_1e14_per_cm2": {"Lu": 5.44, "Nb": 1.81}, "method": "Learned potentials made this structure. NEP89 quenched the two films, and PET-MAD relaxed them, and then, with every mass set to 25 u, melted the middle of the stack at 5000 K, held it at 3200 K for 4.5 ps, cooled it to 1400 K in 9 ps and then to 100 K, and relaxed it. r²SCAN at 500 eV (PAW, Γ point, dipole correction) then relaxed it for up to 12 steps, towards 0.12 eV/Å. Atoms tagged 0 stayed where the potentials put them, and those tagged 2 moved as one body. The undoped stacks' and crystalline oxides' values were calculated beforehand in the DFT code, with the same PAW files. A threshold shift is the vacuum step of a blank, which is the same stack with a layer of HfO₂, less this stack's.", "check_against_measurements": "This method missed its check: for six elements, differences between mean shifts were 0.32 V off, where 0.25 was allowed and predicting no change gives 0.44. That supports a large change's direction, and not its size. The other quantities are unchecked. No measured shift was compared for Lu. No measured shift was compared for Nb.", "limits": "There is no silicon channel, gate metal or fixed charge, and the layer was put at the interface by hand. The potentials have no explicit long-range electrostatics. PET-MAD's energies favour large dipoles more than r²SCAN's do, so it probably exaggerates differences between layers. The slab's free faces can set its gap. The melt's height is fixed by an assumed volume for each oxide, which the added thickness mostly repeats.", "note": "This is one small glass. Its step scatters from glass to glass by 0.6 to 1.2 V, depending on the layer, so only the mean of many is a prediction. A state's shares are as the DFT code divides it among the atoms, and another division would give other shares.", "zero_of_the_shifts": "The blank only adds HfO₂ to HfO₂, which should shift nothing, yet its vacuum step lies 0.26 ± 0.05 V from that of the stack with no layer, for an unknown cause. So the zero of these shifts is unsure by about that much, and those from the blank were mostly more negative than the measured ones. This layer's mean shift is negative from the blank and positive from the stack with no layer, so the calculation doesn't show which way it moves a threshold.", "threshold_shift_of_all_cells_V": {"mean": -0.088, "standard_error": 0.078, "cells": 126, "mean_from_the_stack_with_no_layer": 0.186}, "r2SCAN": {"vacuum_step_hafnia_less_silica_eV": -2.395, "slab_gap_eV": 2.998, "highest_filled_state_shares": {"O": 0.87, "Si": 0.01, "Hf": 0.01, "Lu": 0.11, "Nb": 0.0}, "lowest_empty_state_shares": {"O": 0.32, "Si": 0.0, "Hf": 0.03, "Lu": 0.01, "Nb": 0.64}, "threshold_shift_V": 0.894, "largest_force_left_eV_per_angstrom": 0.091, "dopants": {"Lu": {"effective_coordination_number": 5.17, "oxygen_bond_angstrom": 2.195, "share_of_its_oxygens_on_Si": 0.44, "share_of_its_oxygens_on_Hf": 0.67}, "Nb": {"effective_coordination_number": 4.65, "oxygen_bond_angstrom": 1.918, "share_of_its_oxygens_on_Si": 0.11, "share_of_its_oxygens_on_Hf": 0.78}}, "Si_O_Si_bridges": 41, "oxygens_on_one_Si": 13, "O_O_bonds": 0}, "structure_from_the_learned_potentials": {"cell_angstrom": [10.5, 10.5, 29.0], "elements": "O Si O O O O Si O O O Si O O O Si O O Si O Si O Si O O O Si O Si Si O Si Si O O O O Si O O O O O Si O O O O O Si Si Si Si O O O O O O O O Si O O Si Si Si O O Si O Si O O Hf O Hf Hf Hf Hf O Hf O Hf Hf O O Hf O Hf O Hf O Hf O O Hf O O O Hf O Hf O O O O O O O O O O Hf O O O O O O O O O O O Hf Hf Hf O Hf O O Hf O O O O Hf O Hf O Hf O O O Lu Nb O O O O O O O Lu O Lu O O Nb Lu Lu O O Lu O O", "tags": "0101000010011010010001010111010000100011110111101101010110111110100100111122112212211212121122221111122122211221212221111222122111121211122221211111111111111111111111", "positions_angstrom": [[2.121, 7.28, 5.096], [6.652, 9.29, 9.651], [10.264, 1.556, 7.831], [7.421, 4.142, 10.311], [2.691, 8.242, 7.586], [8.355, 8.876, 6.651], [4.831, 10.38, 5.98], [0.05, 10.174, 5.87], [6.132, 2.251, 11.532], [6.27, 8.581, 8.219], [0.687, 0.964, 6.608], [9.938, 9.509, 12.282], [1.316, 2.369, 9.776], [10.127, 7.461, 5.467], [2.149, 7.953, 13.815], [0.096, 8.623, 7.883], [5.405, 4.219, 6.246], [5.139, 5.96, 9.974], [1.073, 3.748, 7.436], [0.381, 2.865, 8.59], [3.674, 9.359, 5.402], [8.912, 3.48, 10.594], [3.021, 3.514, 5.573], [8.212, 9.018, 10.115], [0.8, 4.905, 5.112], [6.274, 7.599, 11.921], [3.726, 4.251, 13.459], [6.349, 3.852, 11.471], [0.868, 6.426, 5.68], [5.729, 8.82, 10.931], [1.425, 3.586, 5.861], [3.498, 0.993, 8.203], [4.831, 1.484, 5.506], [4.603, 10.494, 7.572], [6.52, 0.419, 9.636], [6.742, 6.724, 6.489], [9.913, 8.779, 6.421], [4.023, 2.496, 7.805], [3.254, 0.724, 9.771], [6.699, 4.473, 12.882], [1.541, 0.905, 15.893], [9.434, 3.881, 12.046], [6.857, 8.356, 6.733], [3.86, 6.887, 10.193], [2.303, 7.872, 12.19], [9.796, 3.835, 9.29], [7.768, 7.981, 12.442], [1.055, 6.288, 7.299], [2.419, 6.872, 10.933], [8.966, 0.875, 15.708], [1.317, 7.613, 8.189], [8.487, 9.272, 11.737], [0.813, 2.128, 5.458], [0.556, 7.845, 14.215], [2.126, 0.716, 7.35], [3.194, 2.734, 11.42], [4.847, 4.563, 10.954], [6.137, 9.443, 5.737], [8.584, 1.874, 10.518], [1.376, 7.274, 9.77], [2.273, 1.564, 10.798], [2.287, 5.314, 11.46], [5.356, 7.03, 13.079], [5.452, 5.758, 6.86], [7.191, 1.16, 10.927], [3.242, 7.932, 6.068], [4.287, 6.706, 6.253], [2.502, 9.489, 14.331], [4.372, 2.923, 6.262], [5.309, 5.519, 8.466], [3.389, 4.204, 11.924], [6.453, 6.498, 10.684], [9.328, 5.86, 14.591], [0.937, 5.801, 18.391], [2.559, 3.427, 21.883], [4.309, 4.841, 22.368], [7.645, 5.726, 18.566], [9.586, 3.382, 19.831], [4.309, 10.088, 22.382], [6.063, 5.953, 22.088], [6.203, 8.489, 19.817], [9.558, 3.423, 21.887], [0.809, 4.838, 22.368], [4.339, 5.415, 17.989], [9.598, 9.872, 15.412], [2.559, 0.701, 22.086], [9.563, 8.611, 19.838], [4.308, 8.714, 23.854], [9.324, 7.675, 15.46], [7.805, 3.465, 23.841], [2.491, 8.58, 19.58], [5.764, 6.842, 18.734], [9.56, 2.172, 23.47], [2.558, 8.675, 21.898], [4.305, 3.469, 23.839], [0.81, 10.086, 22.382], [2.39, 9.575, 17.747], [6.611, 9.311, 18.001], [4.236, 2.056, 20.226], [2.561, 2.832, 16.356], [7.331, 8.305, 15.082], [7.811, 4.839, 22.372], [0.808, 6.273, 23.899], [7.743, 9.883, 20.245], [4.31, 1.03, 23.899], [6.056, 3.428, 21.884], [6.056, 8.676, 21.899], [0.879, 4.626, 20.23], [8.022, 7.287, 19.843], [0.81, 1.028, 23.9], [0.812, 3.467, 23.839], [9.455, 1.51, 17.191], [2.559, 7.42, 23.478], [1.066, 3.749, 15.561], [7.814, 6.272, 23.902], [9.559, 0.696, 22.091], [6.061, 0.701, 22.088], [4.295, 4.564, 19.949], [6.186, 4.276, 18.148], [0.614, 2.112, 19.684], [2.551, 1.857, 18.091], [9.56, 5.951, 22.084], [9.557, 8.672, 21.897], [4.309, 6.274, 23.898], [5.943, 2.976, 19.797], [7.808, 10.086, 22.384], [6.059, 2.176, 23.469], [0.622, 7.372, 19.576], [2.581, 3.052, 19.762], [6.894, 3.959, 15.317], [4.324, 9.252, 20.092], [2.56, 2.177, 23.468], [8.058, 2.068, 19.669], [2.558, 5.953, 22.083], [0.899, 9.832, 20.166], [2.838, 6.726, 14.577], [7.795, 0.573, 18.294], [7.809, 1.027, 23.904], [9.561, 7.419, 23.478], [0.809, 8.714, 23.854], [6.061, 7.422, 23.48], [6.028, 1.597, 18.296], [7.804, 8.713, 23.855], [4.682, 9.134, 16.115], [5.892, 2.521, 16.371], [6.262, 8.06, 16.504], [2.907, 6.843, 18.569], [7.382, 0.832, 16.149], [0.383, 6.686, 16.659], [1.574, 0.836, 12.006], [7.75, 4.566, 20.285], [5.296, 6.453, 16.311], [9.53, 4.83, 18.356], [0.438, 0.2, 13.613], [2.398, 4.372, 18.034], [8.567, 3.928, 13.995], [9.382, 1.77, 14.425], [8.087, 7.049, 17.068], [3.135, 10.23, 16.031], [0.734, 0.6, 18.127], [5.272, 5.333, 14.402], [9.459, 9.727, 18.254], [4.077, 1.352, 15.767], [0.985, 5.648, 14.853], [7.557, 0.098, 12.088], [4.22, 4.042, 16.336]]}, "structure_after_r2SCAN": {"cell_angstrom": [10.5, 10.5, 29.0], "elements": "O Si O O O O Si O O O Si O O O Si O O Si O Si O Si O O O Si O Si Si O Si Si O O O O Si O O O O O Si O O O O O Si Si Si Si O O O O O O O O Si O O Si Si Si O O Si O Si O O Hf O Hf Hf Hf Hf O Hf O Hf Hf O O Hf O Hf O Hf O Hf O O Hf O O O Hf O Hf O O O O O O O O O O Hf O O O O O O O O O O O Hf Hf Hf O Hf O O Hf O O O O Hf O Hf O Hf O O O Lu Nb O O O O O O O Lu O Lu O O Nb Lu Lu O O Lu O O", "tags": "0101000010011010010001010111010000100011110111101101010110111110100100111122112212211212121122221111122122211221212221111222122111121211122221211111111111111111111111", "positions_angstrom": [[2.121, 7.28, 5.096], [6.644, 9.371, 9.603], [10.264, 1.556, 7.831], [7.409, 4.204, 10.225], [2.691, 8.242, 7.586], [8.355, 8.876, 6.651], [4.831, 10.38, 5.98], [0.05, 10.174, 5.87], [6.119, 2.336, 11.495], [6.27, 8.581, 8.219], [0.687, 0.964, 6.608], [9.984, 9.66, 12.139], [1.256, 2.361, 9.814], [10.127, 7.461, 5.467], [2.398, 8.127, 13.731], [0.096, 8.623, 7.883], [5.405, 4.219, 6.246], [5.195, 6.052, 9.943], [1.073, 3.748, 7.436], [0.381, 2.865, 8.59], [3.674, 9.359, 5.402], [8.892, 3.528, 10.488], [3.021, 3.514, 5.573], [8.223, 9.159, 10.022], [0.8, 4.905, 5.112], [6.365, 7.68, 11.856], [3.798, 4.302, 13.443], [6.38, 3.927, 11.421], [0.868, 6.426, 5.68], [5.762, 8.889, 10.904], [1.425, 3.586, 5.861], [3.498, 0.993, 8.203], [4.831, 1.484, 5.506], [4.603, 10.494, 7.572], [6.456, 0.493, 9.591], [6.742, 6.724, 6.489], [9.913, 8.779, 6.421], [4.023, 2.496, 7.805], [3.281, 0.773, 9.778], [6.795, 4.545, 12.816], [1.766, 1.017, 15.807], [9.464, 3.924, 11.916], [6.857, 8.356, 6.733], [3.914, 6.974, 10.127], [2.482, 8.068, 12.106], [9.78, 3.874, 9.199], [7.865, 8.073, 12.336], [1.055, 6.288, 7.299], [2.502, 7.0, 10.903], [9.161, 1.012, 15.618], [1.317, 7.613, 8.189], [8.522, 9.398, 11.635], [0.813, 2.128, 5.458], [0.8, 8.122, 14.136], [2.126, 0.716, 7.35], [3.206, 2.908, 11.289], [4.894, 4.693, 10.971], [6.137, 9.443, 5.737], [8.537, 1.934, 10.417], [1.396, 7.309, 9.777], [2.33, 1.65, 10.784], [2.357, 5.486, 11.547], [5.474, 7.102, 13.028], [5.452, 5.758, 6.86], [7.153, 1.232, 10.868], [3.242, 7.932, 6.068], [4.287, 6.706, 6.253], [2.846, 9.626, 14.242], [4.372, 2.923, 6.262], [5.309, 5.519, 8.466], [3.446, 4.323, 11.905], [6.528, 6.582, 10.618], [9.575, 6.013, 14.386], [1.169, 5.915, 18.224], [2.807, 3.547, 21.738], [4.557, 4.962, 22.224], [7.882, 5.835, 18.424], [9.833, 3.501, 19.682], [4.557, 10.209, 22.237], [6.311, 6.074, 21.944], [6.445, 8.587, 19.675], [9.806, 3.544, 21.742], [1.057, 4.959, 22.224], [4.567, 5.537, 17.87], [9.771, 10.002, 15.341], [2.806, 0.822, 21.941], [9.811, 8.719, 19.696], [4.556, 8.835, 23.709], [9.543, 7.786, 15.338], [8.053, 3.586, 23.696], [2.725, 8.694, 19.42], [5.994, 6.931, 18.639], [9.808, 2.293, 23.326], [2.806, 8.796, 21.754], [4.553, 3.59, 23.695], [1.058, 10.207, 22.237], [2.624, 9.688, 17.631], [6.87, 9.407, 17.879], [4.48, 2.182, 20.107], [2.783, 2.967, 16.214], [7.558, 8.427, 14.945], [8.059, 4.959, 22.227], [1.056, 6.394, 23.755], [7.989, 10.0, 20.11], [4.557, 1.15, 23.754], [6.304, 3.549, 21.74], [6.304, 8.797, 21.754], [1.112, 4.755, 20.088], [8.27, 7.399, 19.693], [1.058, 1.149, 23.756], [1.06, 3.588, 23.694], [9.672, 1.632, 17.096], [2.807, 7.54, 23.333], [1.286, 3.883, 15.425], [8.062, 6.393, 23.757], [9.807, 0.816, 21.946], [6.309, 0.822, 21.943], [4.522, 4.681, 19.822], [6.417, 4.373, 18.021], [0.859, 2.239, 19.538], [2.824, 1.973, 17.954], [9.808, 6.072, 21.939], [9.805, 8.793, 21.752], [4.557, 6.395, 23.753], [6.19, 3.083, 19.667], [8.056, 10.207, 22.239], [6.307, 2.297, 23.324], [0.855, 7.486, 19.406], [2.826, 3.168, 19.616], [7.116, 4.117, 15.254], [4.565, 9.338, 19.952], [2.808, 2.298, 23.323], [8.297, 2.19, 19.562], [2.806, 6.074, 21.939], [1.133, 9.947, 20.03], [3.039, 6.859, 14.464], [8.03, 0.679, 18.2], [8.057, 1.148, 23.759], [9.808, 7.54, 23.333], [1.057, 8.835, 23.709], [6.309, 7.542, 23.335], [6.259, 1.689, 18.197], [8.052, 8.834, 23.71], [4.939, 9.301, 16.053], [6.127, 2.647, 16.272], [6.489, 8.19, 16.362], [3.138, 6.948, 18.434], [7.586, 0.952, 16.055], [0.604, 6.77, 16.5], [1.762, 0.923, 12.055], [8.001, 4.69, 20.148], [5.501, 6.584, 16.206], [9.763, 4.941, 18.208], [0.555, 0.19, 13.541], [2.618, 4.479, 17.883], [8.729, 4.052, 13.883], [9.565, 1.898, 14.333], [8.31, 7.158, 16.931], [3.393, 10.394, 15.918], [0.978, 0.708, 17.997], [5.399, 5.408, 14.335], [9.701, 9.826, 18.116], [4.31, 1.514, 15.61], [1.209, 5.75, 14.639], [7.554, 0.184, 12.032], [4.448, 4.172, 16.213]]}, "run_times": ["melt and quench of 2 cells with the learned potential PET-MAD, 64 runs (166 atoms): 3,004 to 6,030 s each on 4 vCPUs (AMD EPYC).", "r²SCAN relaxation, 127 runs (166 atoms): 113 to 1,209 s each on 16 vCPUs (AMD EPYC, Intel Xeon).", "HSE06 single point, 4 runs (166 atoms): 428 to 587 s each on 16 vCPUs (AMD EPYC)."]}